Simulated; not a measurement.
{"material": "amorphous In₆₁Mg₂₄Ga₈W₇ oxide", "family": "amorphous oxide semiconductors", "design": {"base": "In", "second": "Ga", "second_percent": 8, "third": "Mg", "third_percent": 24, "fourth": "W", "fourth_percent": 7}, "nominal_atomic_percent": {"Ga": 3.22, "In": 24.55, "Mg": 9.66, "O": 59.76, "W": 2.82}, "method": "One cell of this glass, which learned potentials quenched from the melt and DFT then relaxed. One cell's values scatter about the glass's. Springs kept the hot anions from pairing. So fast a quench leaves more disorder than a real glass has, and the composition may really crystallise or unmix. VASP then calculated the cells in r²SCAN+rVV10 at one k-point, without spin. A cell counts as relaxed if no force is over 0.15 eV/Å. A learned potential proposes how the ions follow a strain or a field, and directions in which it slides are pinned. That can leave one cell's modulus a fifth too high. The moduli are Voigt's averages, an upper bound. Neighbours are counted within 1.32 times the cation's usual distance to its three nearest anions, and their means are over the cations. The mean bond length averages each kind of bond's median. The formation energy is from the elements' crystals and molecules, whose runs had their own cutoff and k-meshes, with no correction. The electrons' responses are plain r²SCAN's. The spectrum is of independent electrons on a finer mesh, with the empty bands raised by HSE06's shift. Tauc's line is fitted where α is 30,000 to 200,000 per cm, and no gap is given where it ends well below the cells' lowest transitions. The index is at 633 nm, from ε∞ in a finite field, with that spectrum's dispersion.", "check_against_measurements": {"summary": "Against measurements on dense films and bulk glasses of oxides and oxynitrides, this method's mean error, and its root-mean-square error in a change, were: density 1% low and 5% (45 cases); Young's modulus 18% low and 21% (29 cases); index 1% high and 3% (34 cases); dielectric constant κ 3% low and 37% (76 cases); Tauc gap 13% low and 23% (31 cases, and 1 with no value). Over amorphous materials of all sorts, they were 1% high and 2% for 50 bond lengths, and 1% high and 13% for 53 coordination numbers. No formation energy or thermal conductivity was compared.", "properties": {"density": {"bar": "met", "least_change_taken_as_resolved": "12%"}, "Young's modulus": {"bar": "missed, with an error in a change of 21% (23% among films), against a bar of 11% and 64% for predicting no change", "least_change_taken_as_resolved": "26%"}, "refractive index": {"bar": "missed, with an error in a change of 4.1% among films, against a bar of 3.5% and 19% for predicting no change", "least_change_taken_as_resolved": "7%"}, "dielectric constant κ": {"bar": "missed, with an error in a change of 37% (45% among films), against a bar of 15% and 90% for predicting no change", "least_change_taken_as_resolved": "57%"}, "mean bond length": {"bar": "missed, with an error in a change of 2.7% among films, against a bar of 2% and 22% for predicting no change", "least_change_taken_as_resolved": "4%"}, "mean coordination number": {"bar": "missed, with an error in a change of 13% (15% among films), against a bar of 10% and 69% for predicting no change", "least_change_taken_as_resolved": "17%"}}}, "atoms_in_the_cell": {"Ga": 3, "In": 25, "Mg": 10, "O": 61, "W": 3}, "density_g_per_cm3": 6.313, "youngs_modulus_gpa": 105.824, "mean_coordination": 5.341, "mean_bond_length_angstrom": 2.098, "formation_energy_ev_per_atom": -2.079, "static_dielectric_constant": 16.272, "refractive_index": 2.05, "tauc_gap_ev": 3.044, "bulk_modulus_gpa": 109.359, "shear_modulus_gpa": 39.524, "electronic_dielectric_constant": 4.001, "hse06_gap_between_levels_at_gamma_ev": 2.73, "failures": [], "structure_from_the_learned_potential": {"cubic_cell_side_angstrom": 10.874, "positions_angstrom": {"Ga": [[3.737, 3.909, 2.594], [6.759, 3.983, 2.406], [3.512, 5.74, 0.268]], "In": [[0.396, 3.679, 1.481], [4.659, 7.303, 2.613], [10.499, 0.716, 6.394], [0.464, 9.153, 8.357], [3.147, 6.356, 5.639], [7.966, 0.052, 8.857], [8.587, 4.636, 10.817], [1.878, 8.919, 0.848], [0.278, 3.727, 7.541], [7.385, 6.48, 4.62], [9.374, 3.766, 4.54], [8.197, 1.471, 1.135], [6.007, 3.799, 6.168], [0.024, 1.498, 10.001], [4.92, 0.866, 1.948], [3.245, 4.416, 8.171], [5.504, 9.261, 5.24], [2.163, 9.15, 5.321], [3.772, 7.938, 8.482], [1.842, 3.328, 4.77], [10.535, 6.715, 5.656], [5.68, 2.823, 9.716], [3.284, 0.099, 10.041], [7.363, 1.022, 4.658], [0.35, 6.302, 9.771]], "Mg": [[6.133, 6.46, 7.639], [8.326, 3.063, 7.725], [1.556, 6.03, 2.93], [2.738, 3.017, 10.718], [8.46, 9.007, 6.412], [8.799, 5.948, 7.88], [6.984, 9.489, 2.157], [9.243, 6.629, 2.08], [1.767, 0.752, 2.302], [9.767, 9.41, 0.627]], "O": [[4.776, 5.446, 1.703], [10.517, 5.616, 0.832], [1.887, 4.72, 6.524], [8.204, 8.145, 0.884], [7.939, 6.485, 9.758], [0.375, 4.302, 3.431], [3.86, 8.048, 4.406], [5.256, 2.879, 2.501], [4.657, 2.821, 7.745], [2.7, 2.32, 3.168], [9.449, 10.078, 7.705], [10.0, 1.99, 8.091], [6.602, 0.201, 0.894], [2.68, 7.147, 1.606], [2.509, 1.953, 6.405], [2.31, 7.831, 7.032], [4.285, 0.217, 8.157], [7.133, 4.66, 7.785], [2.487, 6.215, 9.558], [8.082, 2.611, 3.037], [3.269, 8.949, 10.129], [3.219, 10.557, 1.496], [9.262, 5.949, 4.016], [4.2, 4.308, 10.048], [1.335, 1.95, 0.742], [5.4, 6.899, 9.564], [5.995, 10.711, 3.517], [5.347, 1.868, 5.489], [10.475, 7.23, 7.819], [9.832, 8.695, 4.998], [6.379, 4.734, 4.27], [6.483, 8.023, 3.626], [2.412, 4.446, 1.237], [7.082, 10.329, 6.102], [9.233, 0.194, 10.525], [6.969, 9.16, 9.385], [4.613, 5.396, 6.792], [1.079, 10.408, 3.972], [7.796, 7.138, 6.557], [1.364, 7.127, 4.594], [0.402, 10.261, 1.648], [1.123, 10.255, 6.73], [5.659, 8.255, 0.988], [7.151, 1.841, 8.664], [7.948, 2.712, 5.81], [3.068, 4.996, 3.959], [0.242, 8.326, 10.377], [9.887, 4.742, 9.091], [4.229, 1.724, 10.804], [5.186, 8.081, 6.987], [1.284, 10.813, 9.504], [3.807, 10.578, 5.546], [9.462, 0.303, 4.607], [9.691, 2.822, 0.42], [8.842, 10.317, 2.387], [9.753, 4.887, 6.412], [1.638, 3.266, 9.088], [0.047, 2.601, 5.567], [7.76, 5.394, 1.755], [7.031, 3.245, 0.386], [10.394, 8.134, 2.587]], "W": [[6.812, 7.788, 10.479], [10.272, 9.756, 3.456], [4.072, 1.178, 6.641]]}}, "structure_relaxed_by_dft": {"cubic_cell_side_angstrom": 10.845, "positions_angstrom": {"Ga": [[3.735, 3.901, 2.583], [6.735, 3.982, 2.385], [3.522, 5.738, 0.26]], "In": [[0.395, 3.67, 1.474], [4.655, 7.286, 2.614], [10.472, 0.705, 6.369], [0.476, 9.123, 8.337], [3.14, 6.338, 5.623], [7.92, 0.029, 8.796], [8.559, 4.62, 10.778], [1.85, 8.886, 0.862], [0.281, 3.708, 7.513], [7.368, 6.46, 4.615], [9.347, 3.757, 4.516], [8.167, 1.453, 1.129], [5.997, 3.788, 6.152], [0.009, 1.487, 9.975], [4.892, 0.856, 1.96], [3.241, 4.428, 8.16], [5.506, 9.243, 5.236], [2.166, 9.133, 5.297], [3.777, 7.942, 8.459], [1.838, 3.319, 4.759], [10.515, 6.703, 5.637], [5.663, 2.801, 9.7], [3.266, 0.096, 10.039], [7.342, 1.029, 4.648], [0.354, 6.278, 9.742]], "Mg": [[6.127, 6.443, 7.636], [8.308, 3.051, 7.711], [1.555, 6.02, 2.914], [2.732, 3.016, 10.692], [8.439, 8.978, 6.397], [8.785, 5.929, 7.855], [6.956, 9.464, 2.148], [9.219, 6.619, 2.07], [1.758, 0.753, 2.303], [9.731, 9.391, 0.601]], "O": [[4.79, 5.429, 1.705], [10.492, 5.604, 0.829], [1.888, 4.708, 6.503], [8.184, 8.123, 0.876], [7.917, 6.465, 9.711], [0.38, 4.301, 3.423], [3.866, 8.027, 4.397], [5.246, 2.857, 2.506], [4.634, 2.808, 7.728], [2.694, 2.308, 3.162], [9.438, 10.035, 7.684], [9.975, 1.981, 8.064], [6.563, 0.196, 0.887], [2.685, 7.123, 1.601], [2.48, 1.944, 6.402], [2.314, 7.811, 7.013], [4.268, 0.206, 8.156], [7.118, 4.647, 7.778], [2.485, 6.2, 9.518], [8.068, 2.611, 3.024], [3.239, 8.918, 10.114], [3.2, 10.508, 1.518], [9.239, 5.937, 3.994], [4.203, 4.291, 10.029], [1.337, 1.943, 0.737], [5.359, 6.862, 9.569], [5.987, 10.676, 3.521], [5.324, 1.864, 5.471], [10.46, 7.204, 7.794], [9.794, 8.675, 4.972], [6.354, 4.722, 4.254], [6.489, 8.015, 3.624], [2.407, 4.444, 1.233], [7.071, 10.326, 6.133], [9.184, 0.188, 10.473], [6.925, 9.112, 9.344], [4.612, 5.392, 6.781], [1.079, 10.383, 3.947], [7.784, 7.117, 6.549], [1.369, 7.118, 4.572], [0.377, 10.266, 1.631], [1.126, 10.223, 6.704], [5.639, 8.245, 1.003], [7.128, 1.837, 8.642], [7.933, 2.709, 5.8], [3.069, 4.989, 3.951], [0.23, 8.298, 10.355], [9.861, 4.716, 9.063], [4.211, 1.721, 10.798], [5.201, 8.071, 6.982], [1.274, 10.785, 9.47], [3.807, 10.547, 5.537], [9.433, 0.322, 4.573], [9.66, 2.808, 0.425], [8.803, 10.285, 2.36], [9.732, 4.872, 6.387], [1.635, 3.273, 9.069], [0.043, 2.585, 5.536], [7.724, 5.41, 1.727], [7.008, 3.236, 0.394], [10.389, 8.11, 2.558]], "W": [[6.788, 7.753, 10.463], [10.239, 9.739, 3.431], [4.054, 1.178, 6.64]]}}, "run_times": ["melt and quench on the learned potential PET-MAD-S 1.6 (with VASP's single points, to correct its pressure), 6 runs (98 to 102 atoms): 2,486 to 5,239 s each on 16 vCPUs (AMD EPYC, Intel Xeon).", "r²SCAN+rVV10 relaxation in VASP, 6 runs (98 to 102 atoms): 981 to 5,202 s each on 16 vCPUs (AMD EPYC, Intel Xeon).", "r²SCAN response to a field in VASP, 4 runs (100 to 102 atoms): 1,862 to 3,369 s each on 16 vCPUs (AMD EPYC, Intel Xeon).", "r²SCAN+rVV10 force constants in VASP, 4 runs (100 to 102 atoms): 1,329 to 1,929 s each on 16 vCPUs (AMD EPYC, Intel Xeon).", "r²SCAN+rVV10 elastic constants in VASP, 6 runs (98 to 102 atoms): 2,420 to 5,415 s each on 16 vCPUs (AMD EPYC, Intel Xeon).", "HSE06 levels in VASP, 4 runs (100 to 102 atoms): 356 to 481 s each on 16 vCPUs (AMD EPYC).", "r²SCAN optical spectrum in VASP, 4 runs (100 to 102 atoms): 1,469 to 2,412 s each on 16 vCPUs (AMD EPYC, Intel Xeon)."]}